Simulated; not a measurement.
{"formula": "Sr2Mg6AgZn", "space_group": "R-3m", "property": "relaxed structure and formation energy", "method": {"name": "r²SCAN", "program": "dft", "known_error": "On alloys and other crystals with few anions or none in our tests, it missed measured formation enthalpies by 0.05 eV per atom and volumes by 1.5% on average. Its competing phases and elements may have used any of our builds. Put on one zero, their energies agreed within 0.13 meV per atom in nine of ten, but about one magnetic run in fifty ended in another state."}, "notes": ["A learned potential took the relaxation's first steps, and DFT finished it. No distortion of lower symmetry was looked for, except any that an order of spins or orbitals brings, so the crystal may be unstable against one.", "The hull is built from a list of measured and predicted phases of these elements, in the same method. Most of those were relaxed by a learned potential and then loosely by DFT, which in a few left the potential's cell as it was.", "In our tests the cohesive energies of 22 transition metals missed by 0.4 eV per atom on average, and a compound carries its elements' errors in proportion.", "The states at the Fermi level are averaged over about 0.1 eV.", "The formation energy is relative to fcc Sr (ferromagnetic in r²SCAN, unlike the real metal; the moments lower that metal by about 8 meV per Sr atom), hcp Mg, fcc Ag and hcp Zn.", "Our list of phases has no other structure of this formula, so none was compared."], "structure": {"cell": {"a": 7.218, "c": 18.377}, "sites": [["Sr", "6c", 0, 0, 0.2899], ["Mg", "18h", 0.1428, 0.8572, 0.1093], ["Ag", "3a", 0, 0, 0], ["Zn", "3b", 0, 0, 0.5]], "relaxed_in": "r²SCAN", "before_relaxation": {"source": "a calculated one from the Alexandria database", "space_group": "R-3m", "cell": {"a": 7.256, "c": 18.468}, "sites": [["Sr", "6c", 0, 0, 0.2907], ["Mg", "18h", 0.1424, 0.8576, 0.1096], ["Ag", "3a", 0, 0, 0], ["Zn", "3b", 0, 0, 0.5]]}}, "values": {"formation_energy_eV_per_atom": -0.064, "energy_above_hull_meV_per_atom": 88, "cohesive_energy_eV_per_atom": 1.88, "band_gap_eV": 0.0, "states_at_fermi_level_per_eV_per_atom": 0.48, "unenhanced_sommerfeld_coefficient_mJ_per_K2_per_mol_of_atoms": 1.14, "density_g_per_cm3": 2.97, "volume_Å3_per_atom": 27.64, "magnetic_order": "none", "dimensions_of_bonding": 3, "is_polar": false, "nearest_neighbours_Å": {"Mg–Zn": 2.61, "Mg–Ag": 2.69, "Sr–Mg": 3.68}, "neighbours": {"Sr": "12 Mg (3 at 3.68, 3 at 3.77 and 6 at 3.82 Å), 1 Zn at 3.86 Å, 3 Ag at 4.24 Å and 3 Sr at 4.46 Å", "Mg": "1 Zn at 2.61 Å, 1 Ag at 2.69 Å (Zn–Mg–Ag 156°), 4 Mg (2 at 3.09 and 2 at 3.18 Å) and 4 Sr (1 at 3.68, 1 at 3.77 and 2 at 3.82 Å)", "Ag": "6 Mg at 2.69 Å", "Zn": "6 Mg at 2.61 Å and 2 Sr at 3.86 Å"}, "lowest_mixture_of_other_formulas": [{"formula": "SrMg2Zn", "space_group": "Cmcm", "share_of_atoms": 0.393, "formation_energy_eV_per_atom": -0.156, "structure_is_from": "Alexandria"}, {"formula": "SrMg4Ag2", "space_group": "P4_2/mnm", "share_of_atoms": 0.35, "formation_energy_eV_per_atom": -0.2, "structure_is_from": "Alexandria"}, {"formula": "Sr6Mg23", "space_group": "Fm-3m", "share_of_atoms": 0.246, "formation_energy_eV_per_atom": -0.082, "structure_is_from": "the Materials Project"}, {"formula": "SrMg9Zn2", "space_group": "I4_1/amd", "share_of_atoms": 0.011, "formation_energy_eV_per_atom": -0.096, "structure_is_from": "Alexandria"}], "energy_above_that_mixture_meV_per_atom": 88}, "notes_on_the_results": {"notes": ["No lower state came from starting with parallel or opposed spins."]}, "run_times": {"relaxation_and_ground_state": ["The learned potential PET-MAD, first guess at the structure, which DFT may not use (10 atoms): 16 s on 4 vCPUs (AMD EPYC).", "r²SCAN single point, 7 runs (10 atoms): from 10 s (5×5×5 k-mesh, light settings) to 37 s (5×5×5 k-mesh, spin-polarised, light settings) on 4 vCPUs (Intel Xeon), summing to 2.3 min.", "r²SCAN single point, 3 runs (20 atoms, 64 k-points, spin-polarised, light settings): 18 to 47 s each on 16 vCPUs (Intel Xeon), summing to 85 s.", "r²SCAN relaxation (10 atoms, 162 k-points, 5 steps): 10 s on 16 vCPUs (Intel Xeon).", "r²SCAN single point with band energies (10 atoms, 196 k-points, bands at 101 k-points): 16 s on 16 vCPUs (Intel Xeon).", "Together these used 40 vCPU-minutes."]}}